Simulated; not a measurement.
{"property": "formation energy and charge levels of a defect in a 2D semiconductor or insulator", "host": "monolayer HfSe₂ (1T)", "formula": "HfSe2", "defect": "the atoms of SH on a site of Se", "symbol": "SH_Se", "series": ["Groups on a site of Se, in monolayer HfSe₂, with what is put in changing", "Monolayers with SH on the site of an anion, with the host changing"], "method": "Plane-wave PAW DFT in our DFT code, on a free-standing monolayer that repeats only in its plane, with no symmetry and no vibrations. r²SCAN+rVV10 made 77 rough relaxations in a cell of 36 sites at one k-point, from different sites, remade bonds, random moves and net spins, and from the lowest neutral shapes among 120 relaxations in a learned potential. The search had no starts from the learned potential PET-MAD. In 3,051 other cases its starts gave a neutral form over 0.1 eV (4% of a typical gap) below the other first starts' in 1.0%, and such a form of another defect in 2.4%. That test covered only neutral states. r²SCAN+rVV10 relaxed the lowest few at each charge in the main cell of 108 sites at Γ, and HSE06, which has no dispersion here, relaxed the lowest few of those, and each charge's shape at the next. r²SCAN+rVV10 also tried HSE06's lowest. rev-vdW-DF2 relaxed only r²SCAN+rVV10's lowest, or failing that HSE06's. Each of these three functionals has its own lattice, which is held. Forces were brought under 0.025 eV/Å. The charges from −2 to +2 were tried. The screened hybrid is a single point on HSE06's structure. It is r²SCAN with a share of exact exchange that follows the sheet's calculated screening, from 8% at short range to 100% at long range. Spin–orbit coupling is only in the values that name it, which are single points with any moment along the normal. Each listed charge's lowest state in the main cell was tested by our DFT code's search for lower electronic states. A charged cell is corrected to a lone defect by our own form of the dielectric-slab correction (after Komsa and others, Phys. Rev. X 4, 031044), with r²SCAN+rVV10's static polarisabilities and the far atoms' potentials.", "lab_check_and_known_error": "This kind missed its lab check for levels, sites and ionisation energies, and passed it for the type of doping. The levels were measured by tunnelling in Mo and W dichalcogenides on substrates, while these sheets are free, and are themselves uncertain by 0.1 to 0.35 eV. With spin–orbit shifts added, HSE06's one-electron levels missed 21 measured depths by 0.30 eV on average (14% of the gap, against a mark of 10%), mostly by being shallower, and ordered 87% of clearly different pairs rightly. Its charge transition levels missed 12 by 0.29 eV (15%), the screened hybrid's by 0.27 (14%), and both ordered only 55% rightly. HSE06 had the measured type of doping in 24 of 26 cases, and the site, shape or spin in 10 of 14, some of them measured on thicker crystals, and two hosts' ionisation energies missed by 3% on average. Before doubtful measurements were set aside those were 25 of 29, 10 of 15 and, for three hosts, 6%. No formation energy was checked against a measurement. In r²SCAN+rVV10, and mostly in Mo and W dichalcogenides, a cell about twice as large moved formation energies and levels by 0.02 eV on average (under 1% of the mean energy or gap), though a shallow carrier's can move by 0.2. In that functional VASP repeated 49 formation energies to 0.02 eV on average (0.7% of their mean size), and 99 levels to under 0.01 eV (0.3% of the gap). In 59 cases from across this kind, a search with three times the starts found an HSE06 state that was over 0.1 eV lower (4% of a typical gap) at 10 of 195 charges, by up to 0.85 eV, though at none in a Mo or W dichalcogenide.", "definitions": "A defect counts as named while its guests stay near their sites and no other atom leaves its own by most of a bond. Other defects of the same atoms, such as swaps, weren't searched in full. Charge transition levels are thermodynamic, between the lowest shapes and spins found at each charge, and include the weakly screened energy of charging a sheet in vacuum. Of the band gaps, only the screened hybrid's and G₀W₀'s have that energy too, so a level just beyond another method's edge (a negative depth) can be inside a free sheet's gap. The screened hybrid's depths can be a few tenths of an eV too large, as its gap is mostly wider than G₀W₀'s and lacks spin–orbit coupling. A substrate or a dielectric would narrow the gap, and make donors and acceptors shallower. A carrier spreads over the cell if its mean weight on the outer half of the atoms is over 60% of that on all. A charge that is only such a carrier isn't counted, and a method that doesn't hold a charge has no value for its levels. A defect that is positive at mid-gap acts as a donor, and one that is negative as an acceptor, while a neutral one may still be a deep trap. There two charges are given where a level lies within 0.1 eV, and a neutral defect's spread carrier counts as given up. The screening length is 2π times the in-plane polarisability. One-electron levels are Kohn–Sham eigenvalues above that method's valence band, aligned by the far atoms with no charge correction. They're among the ten bands on either side of the last filled one, less those that spread over the cell. Without spin or spin–orbit coupling each holds two electrons. HSE06's solid reservoirs have r²SCAN+rVV10's cells, which are scaled to its own minimum unless they hold layers, chains or molecules. In a limit that is rich in one of the host's elements, the monolayer sets the other's, and no further compound is considered. A method in which the monolayer is unstable against its elements has no such limits. Heights count from the bent sheet, and nearest atoms are in Å from the defect's middle, with z along the normal. Moments are Hirshfeld's. A small v is a vacancy.", "notes": ["At the charge +2, r²SCAN+rVV10 didn't hold a further hole at the defect.", "At the charge -2, r²SCAN+rVV10 didn't hold a further electron at the defect.", "In HSE06 the charge -1 is stable over less than 0.15 eV, which is within the method's error."], "host_values": {"lattice_constants_Å": {"HSE06": [3.771], "r²SCAN+rVV10": [3.755], "rev-vdW-DF2": [3.75]}, "bonds_in_HSE06_Å": {"Hf–Se": [2.68]}, "band_gap_eV": {"HSE06": 1.36, "screened hybrid": 2.06, "r²SCAN+rVV10": 0.95, "rev-vdW-DF2": 0.57, "r²SCAN+rVV10 with spin–orbit coupling": 0.78, "G₀W₀ from r²SCAN, on HSE06's structure": 2.03}, "valence_band_from_the_vacuum_eV": {"HSE06": -6.14, "screened hybrid": -6.49, "r²SCAN+rVV10": -5.9, "rev-vdW-DF2": -5.69, "r²SCAN+rVV10 with spin–orbit coupling": -5.71}, "static_screening_length_in_r²SCAN+rVV10_Å": 133.8, "formation_energy_eV_per_formula_unit": {"HSE06": -4.65, "r²SCAN+rVV10": -4.4, "rev-vdW-DF2": -3.82}}, "formation_energy_when_neutral_eV": {"caution": "Some of these results are doubtful; see the notes after them.", "from α-S, H₂ gas and solid Se (P3_121)": {"HSE06": 0.72, "r²SCAN+rVV10": 0.57, "rev-vdW-DF2": 0.36}, "on the two limits": "They are lower bounds, since a guest's own compounds with the host's elements may form first, which can raise them by several eV.", "Hf-rich, with S from α-S and H from H₂ gas": {"HSE06": -1.6, "r²SCAN+rVV10": -1.64, "rev-vdW-DF2": -1.56}, "Se-rich, with S from α-S and H from H₂ gas": {"HSE06": 0.72, "r²SCAN+rVV10": 0.57, "rev-vdW-DF2": 0.36}, "notes_on_the_results": {"caution": ["A carrier spreads over the cell, so this value depends on the cell's size. In r²SCAN+rVV10 it moves by +0.11 eV from Γ to the zone's boundary."]}}, "charge_with_the_Fermi_level_at_mid_gap": {"HSE06": "+1", "screened hybrid": "+1", "r²SCAN+rVV10": "+1", "rev-vdW-DF2": "+1"}, "charges_stable_within_the_gap": {"HSE06": [1, 0, -1], "screened hybrid": [1, 0, -1]}, "charge_transition_levels": [{"transition": "(+1/0)", "caution": "Some of these results are doubtful; see the notes after them.", "from_the_vacuum_eV": {"HSE06": -5.03, "screened hybrid": -5.03, "r²SCAN+rVV10": -5.17, "rev-vdW-DF2": -5.33, "r²SCAN+rVV10 with spin–orbit coupling": -5.15}, "above_the_valence_band_eV": {"HSE06": 1.1, "screened hybrid": 1.46, "r²SCAN+rVV10": 0.73, "rev-vdW-DF2": 0.36, "r²SCAN+rVV10 with spin–orbit coupling": 0.56}, "below_the_conduction_band_eV": {"HSE06": 0.26, "screened hybrid": 0.6, "r²SCAN+rVV10": 0.22, "rev-vdW-DF2": 0.21, "r²SCAN+rVV10 with spin–orbit coupling": 0.22}, "notes_on_the_results": {"caution": ["A carrier spreads over the cell, so this is a shallow, band-like level whose depth is mostly set by the cell's size, above all in the screened hybrid. In r²SCAN+rVV10 it moves by +0.08 eV from Γ to the zone's boundary."]}}, {"transition": "(0/-1)", "caution": "Some of these results are doubtful; see the notes after them.", "from_the_vacuum_eV": {"HSE06": -4.88, "screened hybrid": -4.99, "r²SCAN+rVV10": -4.84, "rev-vdW-DF2": -4.85, "r²SCAN+rVV10 with spin–orbit coupling": -4.84}, "above_the_valence_band_eV": {"HSE06": 1.26, "screened hybrid": 1.5, "r²SCAN+rVV10": 1.06, "rev-vdW-DF2": 0.85, "r²SCAN+rVV10 with spin–orbit coupling": 0.88}, "below_the_conduction_band_eV": {"HSE06": 0.1, "screened hybrid": 0.55, "r²SCAN+rVV10": -0.1, "rev-vdW-DF2": -0.28, "r²SCAN+rVV10 with spin–orbit coupling": -0.09}, "notes_on_the_results": {"caution": ["A carrier spreads over the cell at one of the two charges, so this value depends on the cell's size. In r²SCAN+rVV10 it moves by -0.04 eV from Γ to the zone's boundary. In HSE06 at the charge -1 the group has parted, so this level includes breaking its bond."]}}], "agreement_of_the_methods": "HSE06, r²SCAN+rVV10 and rev-vdW-DF2 agree on the sign of the formation energy from the elements, and span 0.36 eV, or 50% of the largest. HSE06, screened hybrid, r²SCAN+rVV10 and rev-vdW-DF2 agree on its charge at mid-gap. From the vacuum, the 4 functionals' (+1/0) levels span 0.30 eV, or 22% of HSE06's gap. From the vacuum, the 4 functionals' (0/-1) levels span 0.15 eV, or 11% of HSE06's gap.", "states": [{"charge": 1, "method": "HSE06", "net_spin_μB": 0, "structure": "One S lies 0.29 Å inwards from a site of Se, with 1 H at 1.34 Å and 3 Hf at 2.70 Å. One H lies 1.05 Å outwards from a site of Se, with 1 S at 1.34 Å.", "Bader_charges_e": ["S -0.73", "H +0.07"], "one_electron_levels_in_the_gap_eV": {"HSE06": [], "r²SCAN+rVV10 with spin–orbit coupling": []}, "charge_correction_eV": 0.47, "nearest_atoms": ["S 0.00 0.00 1.18", "H 0.00 0.00 2.52", "Hf 0.00 -2.33 -0.18", "Hf -2.02 1.16 -0.18", "Hf 2.02 1.16 -0.18", "Se -1.87 -1.08 -1.63", "Se 1.87 -1.08 -1.63", "Se 0.00 2.16 -1.63", "Se -1.86 -3.24 1.48", "Se -1.88 3.23 1.48", "Se 1.86 -3.24 1.48", "Se -3.73 0.01 1.48", "Se 3.73 0.01 1.48", "Se 1.88 3.23 1.48"], "next_states_found": [{"higher_by_eV": {"HSE06": 0.21}, "net_spin_μB": 0, "structure": "One S lies 0.22 Å inwards from a site of Se, with 3 Hf at 2.52 and 2.56 (×2) Å. One H lies 1.33 Å beyond the sheet's outer plane of atoms, in line with a site of Se along the normal, with 1 Se at 1.46 Å."}]}, {"charge": 0, "method": "HSE06", "net_spin_μB": 1, "structure": "One S lies 0.30 Å inwards from a site of Se, with 1 H at 1.34 Å and 3 Hf at 2.69 Å. One H lies 1.05 Å outwards from a site of Se, with 1 S at 1.34 Å.", "Bader_charges_e": ["S -0.74", "H +0.06"], "electrons_spread_over_the_cell": 1, "one_electron_levels_in_the_gap_eV": {"HSE06": [], "r²SCAN+rVV10 with spin–orbit coupling": []}, "nearest_atoms": ["S 0.00 0.00 1.18", "H 0.00 0.00 2.53", "Hf 0.00 -2.32 -0.17", "Hf 2.01 1.16 -0.17", "Hf -2.01 1.16 -0.16", "Se 1.88 -1.08 -1.62", "Se 0.00 2.17 -1.62", "Se -1.88 -1.08 -1.62", "Se -1.88 3.23 1.48", "Se 1.86 -3.24 1.48", "Se 3.73 0.01 1.48", "Se 1.88 3.23 1.48", "Se -1.86 -3.24 1.48", "Se -3.74 0.01 1.48"], "next_states_found": [{"higher_by_eV": {"HSE06": 0.21}, "net_spin_μB": 1, "structure": "One S lies 0.21 Å inwards from a site of Se, with 3 Hf at 2.52 and 2.56 (×2) Å. One H lies 1.32 Å beyond the sheet's outer plane of atoms, in line with a site of Se along the normal, with 1 Se at 1.46 Å."}, {"higher_by_eV": {"HSE06": 0.39}, "net_spin_μB": 1, "structure": "One S lies 0.24 Å inwards from a site of Se, with 3 Hf at 2.52, 2.54 and 2.56 Å. One H lies 0.35 Å beyond the sheet's outer plane of atoms, with 1 Se at 1.50 Å and 1 Hf at 2.33 Å. Of the host's atoms, these have drawn apart: Hf–Se from 2.68 to 3.24 Å."}]}, {"charge": -1, "method": "HSE06", "net_spin_μB": 0, "structure": "One S lies 0.13 Å inwards and 0.23 Å sideways from a site of Se, with 3 Hf at 2.50 (×2) and 2.57 Å. One H lies 0.63 Å beyond the sheet's outer plane of atoms, in line with a site of Hf along the normal, with 1 Hf at 1.80 Å. The sheet bends by 0.2 Å across the cell.", "Bader_charges_e": ["S -1.13", "H -0.37"], "one_electron_levels_in_the_gap_eV": {"HSE06": [], "r²SCAN+rVV10 with spin–orbit coupling": []}, "charge_correction_eV": 0.44, "nearest_atoms": ["S -1.01 -0.58 1.56", "H 1.01 0.58 2.35", "Hf 1.04 0.60 0.55", "Se 3.14 -0.59 1.78", "Se 1.06 3.02 1.78", "Hf -2.66 0.60 0.09", "Hf -0.81 -2.60 0.09", "Se 1.08 -1.46 -1.34", "Se -0.73 1.67 -1.33", "Se -4.62 -0.49 1.59", "Se -2.73 -3.76 1.59", "Se -2.70 -1.56 -1.53", "Se -2.73 2.79 1.64", "Se 1.05 -3.76 1.64"], "next_states_found": [{"higher_by_eV": {"HSE06": 0.0}, "net_spin_μB": 0, "structure": "One S lies 0.33 Å inwards and 0.10 Å sideways from a site of Se, with 3 Hf at 2.50 (×2) and 2.65 Å. One H lies 0.66 Å beyond the sheet's outer plane of atoms, in line with a site of Hf along the normal, with 1 Hf at 1.80 Å. The sheet bends by 0.2 Å across the cell."}]}], "lowest_neutral_shapes_of_the_search": [{"method": "r²SCAN+rVV10, roughly, in the small cell", "above_the_lowest_eV": 0.0, "net_spin_μB": 1, "structure": "One S lies 0.23 Å inwards from a site of Se, with 1 H at 1.36 Å and 3 Hf at 2.62 (×2) and 2.64 Å. One H lies 1.13 Å outwards from a site of Se, with 1 S at 1.36 Å."}, {"method": "r²SCAN+rVV10, roughly, in the small cell", "above_the_lowest_eV": 0.23, "net_spin_μB": 1, "structure": "One S lies 0.16 Å inwards from a site of Se, with 3 Hf at 2.50, 2.53 and 2.56 Å. One H lies 1.34 Å beyond the sheet's outer plane of atoms, in line with a site of Se along the normal, with 1 Se at 1.47 Å."}, {"method": "r²SCAN+rVV10, roughly, in the small cell", "above_the_lowest_eV": 0.25, "net_spin_μB": 1, "structure": "One S lies 0.23 Å inwards from a site of Se, with 3 Hf at 2.54 Å. One H lies 0.24 Å beyond the sheet's outer plane of atoms, with 1 Se at 1.64 Å and 1 Hf at 2.03 Å."}, {"method": "r²SCAN+rVV10, roughly, in the small cell", "above_the_lowest_eV": 0.26, "net_spin_μB": 1, "structure": "One S lies 0.20 Å inwards from a site of Se, with 3 Hf at 2.54 Å. One H lies 0.25 Å beyond the sheet's outer plane of atoms, with 1 Se at 1.63 Å and 1 Hf at 2.03 Å."}], "run_times": ["r²SCAN+rVV10 single point in our DFT code (36 atoms): 17 s on 4 vCPUs (AMD EPYC).", "r²SCAN+rVV10 rough relaxations of the search, up to eight in turn, in our DFT code, 17 runs (37 atoms): 77 to 3,603 s each on 4 vCPUs (AMD EPYC 9755).", "relaxations with a learned potential, and not DFT (37 atoms): 6 s on one shared H100.", "r²SCAN+rVV10 single point in our DFT code, 5 runs (108 to 109 atoms): 94 to 393 s each on 16 vCPUs (AMD EPYC, AMD EPYC 9755).", "r²SCAN+rVV10 relaxation in our DFT code, 11 runs (109 atoms): 249 to 2,278 s each on 16 vCPUs (AMD EPYC 9755).", "r²SCAN+rVV10 relaxation in our DFT code, in which at least one calculation stopped for want of memory, 2 runs (109 atoms): 542 to 613 s each on 16 vCPUs (AMD EPYC 9755).", "r²SCAN+rVV10 relaxation in our DFT code, 2 runs (109 atoms): 25 to 27 s each on one H100.", "HSE06 single point in our DFT code (108 atoms): 19 s on one H100.", "HSE06 relaxation in our DFT code, 10 runs (109 atoms): 17 to 88 s each on one H100.", "HSE06 search for a lower electronic state in our DFT code, 4 runs (109 atoms): 71 to 102 s each on one H100.", "r²SCAN+rVV10 search for a lower electronic state in our DFT code, in which at least one calculation stopped for want of memory, 3 runs (109 atoms): 484 to 545 s each on 16 vCPUs (AMD EPYC 9755).", "r²SCAN+rVV10 search for a lower electronic state in our DFT code, 3 runs (109 atoms): 22 to 28 s each on one H100.", "screened hybrid single point in our DFT code (108 atoms): 45 s on one H200.", "screened hybrid single point with a search for a lower electronic state in our DFT code, 3 runs (109 atoms): 81 to 205 s each on one H100.", "rev-vdW-DF2 single point in our DFT code (108 atoms): 130 s on 16 vCPUs (AMD EPYC).", "rev-vdW-DF2 relaxation with a search for a lower electronic state in our DFT code, 3 runs (109 atoms): 243 to 659 s each on 16 vCPUs (AMD EPYC 9755).", "r²SCAN+rVV10 spin–orbit single point in our DFT code (108 atoms): 25 s on one H200.", "r²SCAN+rVV10 spin–orbit single point with a search for a lower electronic state in our DFT code, 3 runs (109 atoms): 33 to 61 s each on one H100.", "r²SCAN+rVV10 search for a lower electronic state in our DFT code (109 atoms): 820 s on 16 vCPUs (AMD EPYC 9755)."]}